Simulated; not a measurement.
{"formula": "Ca3Pd3Zn", "space_group": "Cmcm", "property": "Bader charges", "method": {"name": "r²SCAN, with Bader's analysis of the density", "program": "our DFT code", "known_error": "In our tests on over 100 crystals, our DFT code's and VASP's mean charges of an element differed by 0.01 e in the median, and by about 0.3 e at most, in perchlorates, where our DFT code's match a calculation with all the electrons."}, "notes": ["Sites are numbered by element in the order of the structure's list, and are given only where an element's atoms differ by 0.05 e or more.", "A Bader charge is not an oxidation state: in a salt it's usually smaller, and in an alloy it also counts how the atoms share the space.", "Our own script averages the atoms' charges, and gives any maximum of the density on a bond between two like atoms of a non-metal or metalloid to those atoms.", "Electrons between the atoms, as in an electride, count as an atom's unless the density has a maximum there."], "values": {"mean_charges_e": {"Ca": 1.34, "Pd": -1.31, "Zn": -0.1}, "charges_of_unlike_sites_e": {"Pd1": -1.52, "Pd2": -1.2}, "mean_basin_volumes_Å3": {"Ca": 14.8, "Pd": 29.8, "Zn": 20.2}}, "structure": {"cell": {"a": 4.212, "b": 10.523, "c": 13.888}, "sites": [["Ca", "4c", 0, 0.0126, 0.25], ["Ca", "8f", 0, 0.2916, 0.1042], ["Pd", "4c", 0, 0.7202, 0.25], ["Pd", "8f", 0, 0.4218, 0.586], ["Zn", "4a", 0, 0, 0]], "relaxed_in": "r²SCAN", "starting_structure": "a calculated one from the Alexandria database"}, "ground_state": {"method": "r²SCAN", "program": "our DFT code", "energy_above_hull_meV_per_atom": 2, "magnetic_order": "none"}, "run_times": {"this_property": ["Our DFT code, r²SCAN single point with Bader charges (14 atoms, 288 k-points): 14 s on 16 vCPUs (AMD EPYC)."]}}